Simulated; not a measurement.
{"formula": "NiB", "space_group": "Cmcm", "property": "surface energy and work function", "of": {"face": "(1 1 1)", "termination": "B, with Ni at 0.16 Å beneath it as cut"}, "method": {"name": "r²SCAN on a slab", "program": "dft", "known_error": "In our r²SCAN tests, work functions were 0.2 eV too low on average and up to 0.7 (37 faces of 16 crystals), and five elements' mean surface energies within 21% of measurement; compounds' are untested."}, "notes": ["The slab has no spin, so any moment that Ni would take up at the face is left out.", "The surface stress is rough: in our test on one face of a metal, it went from 0.8 to 1.9 N/m with the mesh and the thickness.", "The cut breaks 38.0 Ni–B (2.14 to 2.16 Å), 19.0 Ni–Ni (2.57 to 2.61 Å) and 6.3 B–B (1.78 Å) bonds per nm², for the two new faces together.", "The slab is bare and stoichiometric. A learned potential (PET-OMat) chose its cut and starting positions, from which r²SCAN relaxed it. A reconstruction may have been missed, and no other thickness was tried."], "values": {"surface_energy_J_per_m2": 1.69, "work_function_eV": 5.28, "tensile_surface_stress_averaged_over_directions_N_per_m": 6.0, "outer_atoms_move_out_from_slab_middle_A": {"B": -0.07}}, "structure": {"cell": {"a": 2.917, "b": 7.308, "c": 2.964}, "sites": [["Ni", "4c", 0, 0.1467, 0.25], ["B", "4c", 0, 0.432, 0.25]], "relaxed_in": "r²SCAN", "starting_structure": "a measured one from the Crystallography Open Database", "slab": {"atoms": 28, "thickness_A": 14.0, "surface_cell": {"a": 3.93, "b": 4.16, "gamma": 105.1}}}, "ground_state": {"method": "r²SCAN", "program": "dft", "energy_above_hull_meV_per_atom": 2, "magnetic_order": "none"}, "run_times": {"this_property": ["The learned potential PET-OMat, first guess at the structure, which DFT may not use (4 atoms): 10 s on 4 vCPUs (AMD EPYC).", "The learned potential PET-OMat, screening and relaxations of candidate slabs, 3 runs (at most 112 atoms): from 34 s (1 face) to 99 s (12 faces) on 16 vCPUs (AMD EPYC), summing to 3.4 min.", "r²SCAN relaxation in a fixed cell, 3 runs (cell with vacuum): from 37 s (16 atoms, 169 k-points, 4 steps) to 8.3 min (48 atoms, 70 k-points, 6 steps) on 16 vCPUs (AMD EPYC), summing to 10 min.", "r²SCAN single point, 4 runs: from 9 s (8 atoms, 3,360 k-points) to 2.0 min (48 atoms, 140 k-points, cell with vacuum) on 16 vCPUs, summing to 3.5 min.", "r²SCAN single point, 2 runs (4 atoms): 34 s (6,498 k-points) and 57 s (6,006 k-points) on 4 vCPUs (Intel Xeon).", "Together these used 4.6 vCPU-hours.", "These runs were for 3 cuts of its faces together."]}}